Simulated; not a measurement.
{"subject": "Diffusion of one Al adatom on diamond(111), with one H on each top C atom", "series": ["Adatoms on diamond(111), with one H on each top C atom, in which the adatom changes"], "substrate": "The cell has C₉₆H₃₂ and one adatom, in 10.06 × 10.06 Å at 120°, and is 22.3 Å high. The slab was cut from the bulk crystal, with 3 bilayers and an H-capped back. The lowest bilayer and its H are held. Its lattice constants are r²SCAN+rVV10's. The clean slab was relaxed in each semilocal method, also from one random shake, which found nothing lower by over 0.02 eV.", "method": {"r²SCAN+rVV10": "Plane-wave PAW in the DFT code, with a cutoff of 510 eV (the middle of a smooth one), 2 × 2 k-points centred on Γ, Gaussian smearing of 0.01 eV extrapolated to zero, and a dipole correction. Spin is collinear, with a free moment. Each site and saddle is converged to 0.03 eV/Å on DFT's own forces, and each saddle's DFT curvature along its path is negative or nearly zero, unless a doubt says otherwise. Forces had an SCF tolerance of 1e-6 eV an atom, which is looser than the default. Each energy had the default, and the program's search for lower electronic states.", "rev-vdW-DF2": "Converged in the same way in the same cell, with a cutoff of 510 eV. r²SCAN+rVV10's points didn't give its barriers, so it had a search of its own, from those paths.", "PBEsol": "Converged in the same way in the same cell, with a cutoff of 510 eV. r²SCAN+rVV10's points didn't give its barriers, so it had a search of its own, from those paths.", "HSE06+D3(BJ)": "Single points on r²SCAN+rVV10's structures, at 510 eV, with the search for lower electronic states. D3 has its published weights, under which its coefficients can jump along a path, so the barriers are HSE06's without it. Only each route's highest saddle was repeated.", "search": "The learned potential PET-MAD-S v1.6.0, corrected to this case's 51 r²SCAN+rVV10 points, proposed the structures. From 6 unlike places it found 3 sites and traced 4 paths between sites. Exchange with the surface's atoms isn't covered. Every energy here is DFT's, but which sites a saddle joins, and the stability of each point in other directions, rest on that corrected potential. Two uncorrected potentials also relaxed starts on and between the surface's caps. DFT tried 4 proposals of theirs, which gave no site under the lowest until then. Routes that stop at a minimum beneath the surface weren't sought.", "left_out": "The energies have no zero-point or thermal part, and no spin–orbit coupling. The cell is neutral, and the surface has no defects but those named."}, "known_errors": ["Against 87 measured barriers on flat faces, mostly of metals, r²SCAN+rVV10's median error is 26% (0.08 eV), more often too high than too low, which misses our mark of 20%. Between cases that share an adatom or a substrate and differ by over 0.1 eV, it has the right order in 169 of 186 pairs, with a mean error of 47% of the mean difference. The measurements have errors too, and those of different laboratories sometimes differ severalfold. Only 9 of them aren't on metals (Ge(001), Si(001), TiO2(110), graphene), and there the median error is 31% (0.09 eV), or 26% in PBEsol.", "Against 26 measured adsorption energies of metal atoms, nearly all on metals, r²SCAN+rVV10's median error is 26% (0.53 eV; always guessing the measured median gives 15%), and it binds too strongly in 21. That misses our mark of 10%.", "A harder search from other starts, begun on another potential, was made for 19 random cases of this sort (4 slower ones, on the less symmetric faces above all, had not ended, and may do worse). It changed 1 of 18 barriers by over 0.03 eV (+0.12 eV), and 3 more had a value in only one of the searches. Rearranged structures are only met by chance, and it met one over 0.1 eV below the usual search's lowest in 4 of those cases. In one its lowest site was 0.1 eV (3%) lower.", "Thicker or wider slabs of this sort weren't tried with an adatom."], "meanings": "An adsorption energy is from the clean slab and the free atom, and is negative where the atom binds. A barrier for hopping is the highest saddle on the lowest route that was found from the adatom's lowest site to a copy of it, less that site's energy. A structure counts as rearranged, and not as a site, if an atom of the slab has left its place, or if the adatom lies over 2 Å below where it would touch the slab from above (by covalent radii). Hydrogen isn't counted in that height, and at a site the hydrogens may have turned, and one may have left its atom, by up to 4.2 Å.", "doubts": ["Some of these results are doubtful; see the notes after them."], "energies_eV": {"adsorption energy at the search's lowest site, which is only metastable": {"r²SCAN+rVV10": -0.286, "rev-vdW-DF2": -0.28, "PBEsol": -0.252}, "adsorption energy in a structure with a surface bond to H opened": {"r²SCAN+rVV10": -0.583, "rev-vdW-DF2": -0.413, "PBEsol": -0.514}}, "agreement_between_methods": ["The barrier for hopping spans 0.013 eV among these 4 methods.", "The adsorption energy spans 0.146 eV among these 4 methods, or 48% of their mean size.", "The adsorption energy in a structure with a surface bond to H opened spans 0.170 eV among these 3 methods, or 34% of their mean size.", "They agree on the sign of each energy that more than one of them gives."], "rates_per_second": {"about": "At 25, 100, 250 and 400 °C, for crossing one copy of that saddle from the site that its barrier counts from, by transition-state theory with no tunnelling or recrossing. The prefactors haven't been checked against measurements, and an error of 0.1 eV in a barrier changes a rate 49-fold at 25 °C and 5.6-fold at 400 °C.", "hopping, in the easiest direction": {"prefactor": "6.2e12, 7.8e12, 1.1e13, 1.4e13 (assumed to be kT/h, so these rates may be tenfold off or more)", "note": "The barrier is under 3 kT from 25 °C in r²SCAN+rVV10, rev-vdW-DF2, PBEsol and HSE06. The motion is then no longer by separate hops, and the rate is only a scale.", "r²SCAN+rVV10": "5.5e12, 7.1e12, 1.0e13, 1.3e13", "rev-vdW-DF2": "4.9e12, 6.5e12, 9.5e12, 1.3e13", "PBEsol": "3.7e12, 5.2e12, 8.2e12, 1.1e13", "fastest_over_slowest": "1.7, 1.5, 1.3, 1.3"}}, "sites_and_saddles_in_r²SCAN+rVV10": {"lowest site": {"nearest_neighbours_A": "1 H at 2.44, 1 H at 3.05, 1 H at 3.26, 1 H at 3.31, 1 C at 3.53", "height_over_the_clean_slab's_outermost_atom_A": 2.36, "most_displaced_atom_of_the_slab": "C, by 0.01 Å", "adatom's_Bader_charge_e": 0.03, "adatom's_Hirshfeld_moment_muB": 0.85, "cell's_moment_muB": 1.0, "highest_filled_and_lowest_empty_level_at_the_sampled_k_points_from_the_vacuum_eV": {"r²SCAN+rVV10": [-3.28, -2.61]}, "atoms_around_the_adatom_A": "Al 0.00 0.00 0.00; H -0.32 0.49 -2.37; H 0.93 -1.69 -2.36; H 2.19 0.49 -2.36; H -1.58 -1.69 -2.36; C -0.32 0.49 -3.48; H 0.94 2.67 -2.36; H -2.84 0.49 -2.36; H -1.58 2.67 -2.36; C 0.93 -1.69 -3.47; C -0.32 -0.96 -3.96; C 2.19 0.49 -3.47; C -1.58 -1.69 -3.47"}, "saddle of the hop": {"energy_over_the_lowest_site_eV": 0.003, "nearest_neighbours_A": "1 H at 2.66, 1 H at 2.81, 1 H at 2.86, 1 H at 3.62, 1 C at 3.68, 1 H at 3.69, 1 C at 3.79, 1 C at 3.82", "height_over_the_clean_slab's_outermost_atom_A": 2.36, "most_displaced_atom_of_the_slab": "C, by 0.01 Å", "adatom's_Bader_charge_e": 0.03, "adatom's_Hirshfeld_moment_muB": 0.85, "cell's_moment_muB": 1.0, "highest_filled_and_lowest_empty_level_at_the_sampled_k_points_from_the_vacuum_eV": {"r²SCAN+rVV10": [-3.27, -2.61]}, "adatom's_rough_share_of_the_motion_along_the_path": 1.0, "atoms_around_the_adatom_A": "Al 0.00 0.00 0.00; H 1.04 0.66 -2.36; H -0.21 -1.52 -2.36; H -1.48 0.66 -2.36; H 2.30 -1.52 -2.36; C 1.04 0.66 -3.47; H -0.22 2.83 -2.36; C -0.22 -1.52 -3.47; C -1.47 0.66 -3.47; H -2.73 -1.52 -2.35; C 1.04 -0.80 -3.95; C -0.22 1.39 -3.95"}, "other site 1": {"energy_over_the_lowest_site_eV": 0.007, "nearest_neighbours_A": "1 H at 2.76, 2 H at 2.78, 2 H at 3.73, 1 C at 3.75, 1 H at 3.76, 1 C at 3.76, 1 C at 3.77", "height_over_the_clean_slab's_outermost_atom_A": 2.36, "most_displaced_atom_of_the_slab": "H, by 0.01 Å", "adatom's_Bader_charge_e": 0.03, "adatom's_Hirshfeld_moment_muB": 0.85, "cell's_moment_muB": 1.0, "highest_filled_and_lowest_empty_level_at_the_sampled_k_points_from_the_vacuum_eV": {"r²SCAN+rVV10": [-3.27, -2.62]}, "atoms_around_the_adatom_A": "Al 0.00 0.00 0.00; H 1.24 0.72 -2.36; H -0.02 -1.47 -2.36; H -1.28 0.72 -2.36; H 2.49 -1.46 -2.36; H -0.02 2.89 -2.36; C 1.24 0.72 -3.47; H -2.53 -1.46 -2.36; C -0.02 -1.46 -3.47; C -1.28 0.72 -3.47"}, "other site 2": {"energy_over_the_lowest_site_eV": 0.01, "nearest_neighbours_A": "1 H at 2.78, 1 H at 2.79, 1 H at 2.80, 1 H at 3.74, 1 H at 3.75, 1 H at 3.77, 1 C at 3.77, 1 C at 3.78, 1 C at 3.79, 1 C at 3.97", "height_over_the_clean_slab's_outermost_atom_A": 2.38, "most_displaced_atom_of_the_slab": "C, by 0.01 Å", "adatom's_Bader_charge_e": 0.03, "adatom's_Hirshfeld_moment_muB": 0.85, "cell's_moment_muB": 1.0, "highest_filled_and_lowest_empty_level_at_the_sampled_k_points_from_the_vacuum_eV": {"r²SCAN+rVV10": [-3.27, -2.61]}, "atoms_around_the_adatom_A": "Al 0.00 0.00 0.00; H 1.24 -0.73 -2.38; H -0.02 1.46 -2.38; H -1.28 -0.73 -2.38; H 2.49 1.45 -2.38; H -0.02 -2.90 -2.38; H -2.54 1.45 -2.38; C 1.24 -0.73 -3.49; C -0.02 1.45 -3.49; C -1.28 -0.73 -3.49; C -0.02 0.00 -3.97"}, "structure with a surface bond to H opened": {"found": "Apart from the search, by a relaxation that began with the atom inside such a bond. Here one C–H bond has gone from 1.10 to 3.18 Å, with that H 1.61 Å from the adatom. Any other method relaxed this structure.", "nearest_neighbours_A": "1 H at 1.61, 1 C at 2.04", "height_over_the_clean_slab's_outermost_atom_A": 0.98, "most_displaced_atom_of_the_slab": "H, by 2.26 Å, with its neighbours 1 Al at 1.61 Å", "adatom's_Hirshfeld_moment_muB": 0.66, "atoms_around_the_adatom_A": "Al 0.00 0.00 0.00; H 1.20 0.67 0.84; C 0.01 0.04 -2.04; H -1.26 -2.15 -0.98; H 1.28 -2.15 -0.97; H -2.52 0.04 -0.98; H 2.55 0.04 -0.98; H -1.25 2.23 -0.97; H 1.28 2.24 -0.98; C 0.01 -1.41 -2.56; C -1.24 0.76 -2.56; C 1.27 0.77 -2.56; C -1.25 -2.14 -2.09; C 1.27 -2.14 -2.09; C -2.51 0.04 -2.09; C 2.53 0.04 -2.09; C -1.25 2.22 -2.09; C 1.27 2.22 -2.08; C -2.50 -1.41 -2.57; C 2.53 -1.41 -2.57; C 0.01 2.95 -2.57"}}, "in_the_other_searches": {"rev-vdW-DF2": {"lowest site": {"nearest_neighbours_A": "1 H at 2.54, 1 H at 2.87, 1 H at 2.97, 1 H at 3.49, 1 C at 3.60, 1 H at 3.65, 1 C at 3.84, 1 C at 3.91", "size_of_the_adatom's_moment_muB": 0.83}, "saddle of the easiest hop": {"nearest_neighbours_A": "1 H at 2.44, 2 H at 3.36, 2 H at 3.50, 1 C at 3.56", "size_of_the_adatom's_moment_muB": 0.84}}, "PBEsol": {"lowest site": {"nearest_neighbours_A": "1 H at 2.44, 1 H at 2.53, 1 H at 2.96, 1 H at 3.14, 1 C at 3.47, 1 C at 3.53", "size_of_the_adatom's_moment_muB": 0.8}, "saddle of the easiest hop": {"nearest_neighbours_A": "1 H at 2.59, 1 H at 2.60, 1 H at 2.69, 1 H at 3.54, 2 C at 3.59, 1 C at 3.66, 1 H at 3.67, 1 H at 3.68, 1 C at 3.79", "size_of_the_adatom's_moment_muB": 0.81}}}, "clean_surface": {"band_edges_on_a_Γ_centred_3x3_mesh_from_the_vacuum_eV": {"r²SCAN+rVV10": [-3.81, -0.71]}, "the_same_at_the_k_points_of_the_adatom's_runs,_which_can_miss_the_edges": {"r²SCAN+rVV10": [-3.81, -0.7]}}, "free_atom": {"moment_muB": {"r²SCAN+rVV10": 1.0, "rev-vdW-DF2": 1.0, "PBEsol": 1.0}}, "notes_on_the_results": {"doubts": ["The search's lowest site opens no bond of the surface's caps. A separate start, with the atom inside one of the surface's bonds to H, ended with one C–H bond open, 0.30 eV lower in r²SCAN+rVV10. So any barriers are those of a metastable adatom, and the barrier to that reaction wasn't calculated.", "The search in rev-vdW-DF2 ended with a site or path that DFT hadn't converged and that might change a barrier."]}, "run_times": ["r²SCAN+rVV10 relaxation of a clean slab (128 atoms): 45 s on 16 vCPUs (AMD EPYC).", "search for sites and paths on the learned potential PET-MAD-S v1.6.0 (129 atoms): 145 s on 16 vCPUs (AMD EPYC).", "r²SCAN+rVV10 single points that steer the search in the DFT code, 10 runs (129 atoms): 84 to 2,251 s each on 16 vCPUs (AMD EPYC, AMD EPYC 9755, Intel Xeon, Intel Xeon 6975P-C).", "search for sites and paths on the learned potential PET-MAD-S v1.6.0, corrected to the DFT points so far, 11 runs (129 atoms): 106 to 398 s each on 16 vCPUs (AMD EPYC, Intel Xeon).", "r²SCAN+rVV10 points that settle a minimum, and its search for lower states, in the DFT code, 7 runs (129 atoms): 554 to 2,145 s each on 16 vCPUs (AMD EPYC, Intel Xeon).", "r²SCAN+rVV10 points that settle a saddle, and its search for lower states, in the DFT code, 4 runs (129 atoms): 787 to 9,685 s each on 16 vCPUs (AMD EPYC, Intel Xeon).", "search for sites between the caps, on the learned potential PET-MAD-S v1.6.0 (129 atoms): 71 s on 16 vCPUs (AMD EPYC).", "search for sites between the caps, on the learned potential PET-OMat-S v1.0.0 (129 atoms): 98 s on 16 vCPUs (AMD EPYC).", "r²SCAN+rVV10 single point of a clean slab, with the search for lower states, in the DFT code (128 atoms): 45 s on 16 vCPUs (AMD EPYC).", "r²SCAN+rVV10 states of a free atom in the DFT code (1 atoms): 249 s on 8 vCPUs (AMD EPYC).", "r²SCAN+rVV10 single point of a clean slab, for its band edges, in the DFT code (128 atoms): 9 s on one H200.", "r²SCAN+rVV10 points that settle a minimum, and its search for lower states, in the DFT code (129 atoms): 47 s on one H100.", "rev-vdW-DF2 relaxation of a clean slab, 2 runs (128 atoms): 20 to 63 s each on 16 vCPUs (AMD EPYC).", "rev-vdW-DF2 points that settle a minimum, and its search for lower states, in the DFT code (129 atoms): 45 s on one H100.", "PBEsol relaxation of a clean slab, 2 runs (128 atoms): 10 to 36 s each on 16 vCPUs (AMD EPYC).", "PBEsol points that settle a minimum, and its search for lower states, in the DFT code (129 atoms): 24 s on one H100.", "r²SCAN+rVV10 single points for the adatom's vibrations in the DFT code, 2 runs (129 atoms): 801 to 874 s each on 16 vCPUs (Intel Xeon).", "rev-vdW-DF2 single point of a clean slab, with the search for lower states, in the DFT code (128 atoms): 54 s on 16 vCPUs (AMD EPYC).", "rev-vdW-DF2 states of a free atom in the DFT code (1 atoms): 164 s on 8 vCPUs (AMD EPYC).", "rev-vdW-DF2 points that settle a saddle, and its search for lower states, in the DFT code, 4 runs (129 atoms): 479 to 1,853 s each on 16 vCPUs (AMD EPYC, Intel Xeon).", "rev-vdW-DF2 points that settle a minimum, and its search for lower states, in the DFT code, 4 runs (129 atoms): 187 to 342 s each on 16 vCPUs (AMD EPYC, Intel Xeon).", "rev-vdW-DF2 single points that steer the search in the DFT code (129 atoms): 184 s on 16 vCPUs (AMD EPYC).", "PBEsol single point of a clean slab, with the search for lower states, in the DFT code (128 atoms): 37 s on 16 vCPUs (AMD EPYC).", "PBEsol states of a free atom in the DFT code (1 atoms): 78 s on 8 vCPUs (AMD EPYC).", "PBEsol points that settle a saddle, and its search for lower states, in the DFT code, 3 runs (129 atoms): 340 to 515 s each on 16 vCPUs (AMD EPYC, Intel Xeon).", "PBEsol points that settle a minimum, and its search for lower states, in the DFT code, 6 runs (129 atoms): 239 to 866 s each on 16 vCPUs (Intel Xeon).", "HSE06+D3(BJ) single point of a clean slab, with the search for lower states, in the DFT code (128 atoms): 29 s on one H200.", "HSE06+D3(BJ) states of a free atom in the DFT code (1 atoms): 80 s on 8 vCPUs (AMD EPYC).", "HSE06+D3(BJ) single point of a clean slab, for its band edges, in the DFT code (128 atoms): 12 s on one H200.", "HSE06+D3(BJ) single points, with the search for lower states, in the DFT code (129 atoms): 109 s on one H100."]}